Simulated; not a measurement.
{"formula": "TlEuS2", "space_group": "R-3m", "property": "dilute substitutional solute", "of": {"solute": "Sc"}, "method": {"name": "r²SCAN+rVV10 supercell, relaxed in a fixed cell and corrected for its strain", "program": "dft", "known_error": "In pure non-magnetic metals, plain r²SCAN missed 22 measured heats of solution by 0.13 eV on average and up to 0.5, 32 changes of volume by 0.6 Å³ and up to 3.8, with transition metals' the worst, and 18 bindings with a vacancy by 0.07 eV and up to 0.2, and all three heats at saturation were 0.3 to 0.7 eV too high; no compound was checked; no magnet was checked in this functional."}, "notes": ["One atom of Sc took the place of one of Eu or Tl or S in an antiferromagnetic supercell of 56 atoms that repeats every 11.0 Å, and the atoms were relaxed in the fixed cell. Each of three unlike sites was calculated.", "The values leave out spin–orbit coupling.", "The remaining notes are on the crystal's structure and ground state.", "r²SCAN can make the volume of a compound of divalent Eu 5% too small. It also binds trivalent Eu too weakly, by about 0.6 eV for each Eu atom beyond its usual error, in our test against measurement."], "caution": "The crystal's structure or ground state is in some doubt; see the notes after the results.", "values": {"replaces": "Eu", "heat_of_solution_from_its_element_eV": -5.71, "chemical_potential_of_the_replaced_atom_for_that_heat_from_its_element_eV": -5.21, "heat_of_solution_at_saturation_eV": 0.04, "change_of_volume_Å3_per_solute_atom": -14.0}, "structure": {"cell": {"a": 4.145, "c": 21.399}, "sites": [["Tl", "3a", 0, 0, 0], ["Eu", "3b", 0, 0, 0.5], ["S", "6c", 0, 0, 0.2362]], "relaxed_in": "r²SCAN+rVV10", "starting_structure": "a calculated one from the Materials Project"}, "ground_state": {"method": "r²SCAN+rVV10", "program": "dft", "energy_above_hull_meV_per_atom": 34, "magnetic_order": "antiferromagnetic"}, "notes_on_the_results": {"notes": ["Its heat of solution on Eu is −5.71 eV, counted from hcp Sc (space group P6_3/mmc, ferromagnetic in r²SCAN+rVV10, unlike the real metal; the moments lower that metal by about 40 meV per Sc atom), so dissolving it gives off heat. By these energies the host lies above a mixture of other phases, and so can't grow in equilibrium. The conditions that those would set stand in for its growth, and of them the one that favours the solute most is taken, with a chemical potential, counted from the element at 0 K, of −5.21 eV for Eu, in equilibrium with solid TlS from the Materials Project, solid TlEu₂S₃ (structure by analogy) and solid Eu₃S₄ from the Materials Project. The heat would be −5.09 eV on Tl and −1.23 eV on S, in the growth that favours each. At saturation the heat on Eu is 0.04 eV, with chemical potentials, counted from the elements at 0 K, of −5.76 eV for Sc and −5.21 eV for Eu, in equilibrium with solid TlS from the Materials Project, solid TlEu₂S₃ (structure by analogy), solid Eu₃S₄ from the Materials Project and solid Tl₃ScS₃ from Alexandria. That heat depends on how stable solid TlEu₂S₃ and solid Tl₃ScS₃ really are, for which only a predicted structure was used. The higher the heat at saturation, the less dissolves. The host lies 34 meV per atom above its competing phases of other formulas, and is taken as level with them for the chemical potentials, which is a convention: setting them by the host and some of those phases could move a heat by many times that much.", "With the Sc on Eu, relaxing moves the nearest atoms: 6 S by 0.19 Å inwards. The Sc stays on the site, and as nearest neighbours has 6 S at 2.63 Å. By the cell's stress and the host's bulk modulus, each atom of Sc would shrink the crystal by 14.0 Å³, or 53% of a mean atom's volume. For the fixed cell's strain, 0.01 eV has been taken off its energy there. The Sc itself has next to no moment. The cell has a net moment of 6.15 μB.", "On Tl the Sc would change the volume by −15.1 Å³, and has 6 S at 2.72 Å.", "With the Sc on S, a check fails. Of the 37 atoms over 5.0 Å away, it moves 2 by more than the 0.5 Å that is allowed. The largest such move is S's 1.04 Å, so the supercell may be too small for it, or the crystal unstable. It seems to shift the Fermi level of so small a supercell, which can make its energy far too high. That bears only on a much dearer site's figure.", "No site between the atoms was calculated. Each cell was relaxed again after the Sc had been pushed 0.3 Å off its place, so that no symmetry could hold it. That gained no more than 0.02 eV. A lower form may still have been missed. Zero-point motion and the entropy of vibrations are left out.", "The remaining notes are on the crystal's structure and ground state.", "Its Eu has a moment of about 6 μB, which marks it as trivalent, or nearly so. The real trivalent ion has no moment in its ground state, since its orbital moment, which is left out here, cancels its spin. r²SCAN+rVV10 also puts its one empty majority-spin 4f level at or just above the Fermi level, which closes any real gap or makes it far too narrow.", "r²SCAN puts europium's filled 4f states too high, which often closes a gap. In that functional the crystal's electrons nearly fill whole bands, so the real one may well be a semiconductor.", "r²SCAN+rVV10 can choose the wrong magnetic order in a metal."]}, "run_times": {"this_property": ["Choice of a supercell: 2 s on 16 vCPUs (Intel Xeon).", "r²SCAN+rVV10 single point, 10 runs (spin-polarised): from 63 s (56 atoms, 12 k-points) to 16 min (56 atoms, 120 k-points) on 16 vCPUs, summing to 35 min.", "r²SCAN+rVV10 single point, 2 runs (56 atoms, 120 k-points, spin-polarised): 16 min each on 32 vCPUs (Intel Xeon).", "r²SCAN+rVV10 relaxation in a fixed cell, 9 runs (56 atoms, 12 k-points, spin-polarised): from 71 s (5 steps) to 14 min (23 steps) on 16 vCPUs, summing to 40 min.", "Together these used 37 vCPU-hours.", "Its runs, timed or not, include those on the perfect crystal, but not any shared ones behind its elements' energies and its competing phases."]}}